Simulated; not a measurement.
{"formula": "NbFeRuGa", "space_group": "F-43m", "property": "phonon spectrum", "method": {"name": "harmonic phonons by finite displacements in r²SCAN", "program": "The DFT code for the forces and phonopy 4.13 for the interpolation, with our own scripts for the force constants and sums", "known_error": "In our tests of r²SCAN on magnetic insulators, mostly with a U, the highest optical frequency at Γ, without any longitudinal shift, was typically 1% from the measured one and at worst 35% (17 crystals), and the entropy, which lacks the spins' part, up to 22% too low (4)."}, "notes": ["The force constants are from frozen waves at 4 distinct wavevectors, on a superlattice that is at least 8 Å across.", "Its magnetic state has less symmetry than its space group, as has any distortion that comes with it, which can split modes, and where it makes two kinds of one named point, the softer is listed.", "On a superlattice under 10 Å across the displacements may be off by 5% or more, since it has few of the long waves on which they rest.", "The sums over the modes are given whether or not the crystal survives to each temperature, and leave out anharmonicity, thermal expansion and the spins' part.", "An instability between the calculated wavevectors could be missed, as could a weak one to a uniform strain.", "The Debye temperature is that of a Debye spectrum with the same mean frequency, and can lie far from the usual one, which rests on the sound waves.", "The dispersion's lines are in the reciprocal axes of the conventional cell, and run from Γ up to the wave that doubles the primitive cell. A point with * is interpolated, which is least sure for the lowest branches, and can make a real mode imaginary. On a superlattice under 10 Å across, a low mode with * can be off by half or more, as one was in our test of HfVGe. The moments make some equivalent directions unlike. Each line is only one of those, and its indices don't say which. Without the LO–TO splitting, its longitudinal modes may be too low at ζ = 0, and any interpolated point is less sure.", "The remaining notes are on the crystal's structure and ground state.", "r²SCAN puts the magnetic metals Cr, Fe and Co too low in energy beside many of their compounds, so one that has been made can seem unstable, most of all where that element is among its competing phases.", "r²SCAN can choose the wrong magnetic order, or give one to a crystal that really has none."], "caution": "Some of these results are doubtful; see the notes after them.", "values": {"has_imaginary_modes": false, "highest_frequency_cm-1": 280, "optical_frequencies_at_gamma_cm-1": [204, 205, 205, 218, 218, 219, 253, 256, 256], "frequencies_at_zone_boundary_cm-1": {"L": [128, 128, 168, 168, 190, 213, 221, 222, 241, 242, 243, 259], "X": [145, 146, 160, 169, 169, 189, 190, 206, 253, 258, 258, 280]}, "dispersion_cm-1": {"(ζ, 0, 0)": {"ζ = 0": [0, 0, 0, 204, 205, 205, 218, 218, 219, 253, 256, 256], "ζ = 1/4*": [47, 50, 90, 197, 199, 202, 218, 220, 230, 249, 254, 254], "ζ = 1/2*": [91, 97, 166, 181, 187, 190, 214, 216, 235, 254, 255, 257], "ζ = 3/4*": [130, 135, 165, 167, 172, 203, 203, 210, 234, 256, 257, 275], "ζ = 1": [145, 146, 160, 169, 169, 189, 190, 206, 253, 258, 258, 280]}, "(ζ, ζ, 0)": {"ζ = 0": [0, 0, 0, 204, 205, 205, 218, 218, 219, 253, 256, 256], "ζ = 1/4*": [71, 75, 121, 195, 197, 201, 219, 229, 230, 238, 252, 254], "ζ = 1/2*": [125, 127, 176, 178, 191, 207, 213, 217, 232, 247, 250, 253], "ζ = 3/4*": [143, 154, 168, 170, 179, 191, 204, 210, 246, 251, 256, 269], "ζ = 1": [145, 146, 160, 169, 169, 189, 190, 206, 253, 258, 258, 280]}, "(ζ, ζ, ζ)": {"ζ = 0": [0, 0, 0, 204, 205, 205, 218, 218, 219, 253, 256, 256], "ζ = 1/8*": [46, 46, 75, 200, 201, 204, 222, 222, 222, 249, 251, 256], "ζ = 1/4*": [87, 87, 139, 190, 191, 204, 226, 226, 231, 241, 243, 258], "ζ = 3/8*": [116, 116, 176, 177, 178, 211, 223, 224, 234, 240, 241, 260], "ζ = 1/2": [128, 128, 168, 168, 190, 213, 221, 222, 241, 242, 243, 259]}}, "density_of_states": {"bin_width_cm-1": 20, "percent_of_modes": [0, 0, 0, 1, 1, 3, 6, 6, 15, 12, 18, 10, 23, 4]}, "mean_frequency_cm-1": 200, "mean_frequency_by_element_cm-1": {"Nb": 199, "Fe": 217, "Ru": 196, "Ga": 188}, "debye_temperature_of_the_mean_frequency_K": 384, "widest_gap_cm-1": 0, "zero_point_energy_meV_per_atom": 37.2, "vibrational_free_energy_meV_per_atom": {"50 K": 37, "100 K": 35, "200 K": 22, "298 K": -2, "600 K": -118, "1000 K": -330}, "vibrational_entropy_J_per_K_mol_atoms": {"50 K": 1.1, "100 K": 6.7, "200 K": 18.9, "298 K": 27.7, "600 K": 44.4, "1000 K": 57.0}, "isochoric_heat_capacity_J_per_K_mol_atoms": {"50 K": 3.6, "100 K": 13.2, "200 K": 20.9, "298 K": 23.0, "600 K": 24.4, "1000 K": 24.8}, "isochoric_specific_heat_at_298_K_J_per_g_K": 0.288, "mean_on_site_force_constant_N_per_m": {"Nb": 231, "Fe": 159, "Ru": 244, "Ga": 153}, "rms_displacement_along_one_axis_at_298_K_Å": {"Nb": 0.053, "Fe": 0.06, "Ru": 0.053, "Ga": 0.063}, "rms_displacement_along_one_axis_at_0_K_Å": {"Nb": 0.032, "Fe": 0.038, "Ru": 0.031, "Ga": 0.037}}, "structure": {"cell": {"a": 6.042}, "sites": [["Nb", "4a", 0, 0, 0], ["Fe", "4c", 0.25, 0.25, 0.25], ["Ru", "4d", 0.75, 0.75, 0.75], ["Ga", "4b", 0.5, 0.5, 0.5]], "relaxed_in": "r²SCAN", "starting_structure": "a calculated one from the Open Quantum Materials Database"}, "ground_state": {"method": "r²SCAN", "program": "dft", "energy_above_hull_meV_per_atom": 98, "magnetic_order": "antiferromagnetic"}, "notes_on_the_results": {"notes": ["With so small a gap the electrons are smeared by 0.15 eV, as a metal's are, which can put some of them across it.", "The band gap in r²SCAN is too small for Born charges, so the LO–TO splitting is left out near Γ, and the top of each band of modes may be too low. So may the highest frequency, and any gap between the bands may be too wide or not be real.", "The zone's boundary is listed only where a wave doubles the cell. The softest mode there has 46% of its kinetic energy on Ru, 35% on Nb and 17% on Ga, and moves the atoms mostly across the wavevector.", "The spectrum has no gap wider than 6 cm⁻¹.", "The forces are those of its calculated antiferromagnetic order at 0 K.", "The remaining notes are on the crystal's structure and ground state.", "Calculated moments can open a gap as narrow as this crystal's in one that is really a metal, as r²SCAN's do in TaSe₂, though a real gap may also be wider."]}, "run_times": {"this_property": ["r²SCAN single point, 29 runs (spin-polarised): from 20 s (8 atoms, 1,372 k-points) to 4.0 min (16 atoms, 686 k-points) on 16 vCPUs (AMD EPYC), summing to 62 min.", "phonopy, phonon spectrum and thermal properties from given force constants (4 atoms): 3 s on 4 vCPUs (AMD EPYC).", "phonopy, phonon density of states from given force constants (4 atoms): 2 s on 4 vCPUs (AMD EPYC).", "phonopy, phonon dispersion from given force constants (4 atoms): 2 s on 4 vCPUs (AMD EPYC).", "Together these used 16 vCPU-hours."]}}